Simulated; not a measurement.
{"material": "amorphous Si₇₈Al₂₂ oxynitride with 64% N", "family": "silicate glasses and oxynitrides", "design": {"base": "Si", "second": "Al", "second_percent": 22, "third": null, "third_percent": 0, "fourth": null, "fourth_percent": 0, "nitrogen": 64}, "nominal_atomic_percent": {"Al": 9.05, "N": 37.68, "O": 21.2, "Si": 32.07}, "method": "One cell of this glass, which learned potentials quenched from the melt and DFT then relaxed. One cell's values scatter about the glass's. Springs kept the hot anions from pairing. So fast a quench leaves more disorder than a real glass has, and the composition may really crystallise or unmix. VASP then calculated the cells in r²SCAN+rVV10 at one k-point, without spin. A cell counts as relaxed if no force is over 0.15 eV/Å. A learned potential proposes how the ions follow a strain or a field, and directions in which it slides are pinned. That can leave one cell's modulus a fifth too high. The moduli are Voigt's averages, an upper bound. Neighbours are counted within 1.32 times the cation's usual distance to its three nearest anions, and their means are over the cations. The mean bond length averages each kind of bond's median. The formation energy is from the elements' crystals and molecules, whose runs had their own cutoff and k-meshes, with no correction. The electrons' responses are plain r²SCAN's. The spectrum is of independent electrons on a finer mesh, with the empty bands raised by HSE06's shift. Tauc's line is fitted where α is 30,000 to 200,000 per cm, and no gap is given where it ends well below the cells' lowest transitions. The index is at 633 nm, from ε∞ in a finite field, with that spectrum's dispersion.", "check_against_measurements": {"summary": "Against measurements on dense films and bulk glasses of oxides and oxynitrides, this method's mean error, and its root-mean-square error in a change, were: density 1% low and 5% (45 cases); Young's modulus 18% low and 21% (29 cases); index 1% high and 3% (34 cases); dielectric constant κ 3% low and 37% (76 cases); Tauc gap 13% low and 23% (31 cases, and 1 with no value). Over amorphous materials of all sorts, they were 1% high and 2% for 50 bond lengths, and 1% high and 13% for 53 coordination numbers. No formation energy or thermal conductivity was compared.", "properties": {"density": {"bar": "met", "least_change_taken_as_resolved": "12%"}, "Young's modulus": {"bar": "missed, with an error in a change of 21% (23% among films), against a bar of 11% and 64% for predicting no change", "least_change_taken_as_resolved": "26%"}, "refractive index": {"bar": "missed, with an error in a change of 4.1% among films, against a bar of 3.5% and 19% for predicting no change", "least_change_taken_as_resolved": "7%"}, "dielectric constant κ": {"bar": "missed, with an error in a change of 37% (45% among films), against a bar of 15% and 90% for predicting no change", "least_change_taken_as_resolved": "45%"}, "Tauc gap": {"bar": "missed, with an error in a change of 23%, against a bar of 9% and 39% for predicting no change", "least_change_taken_as_resolved": "26%"}, "mean bond length": {"bar": "missed, with an error in a change of 2.7% among films, against a bar of 2% and 22% for predicting no change", "least_change_taken_as_resolved": "4%"}, "mean coordination number": {"bar": "missed, with an error in a change of 13% (15% among films), against a bar of 10% and 69% for predicting no change", "least_change_taken_as_resolved": "17%"}}}, "atoms_in_the_cell": {"Al": 9, "N": 37, "O": 22, "Si": 32}, "density_g_per_cm3": 2.793, "youngs_modulus_gpa": 164.546, "mean_coordination": 4.024, "mean_bond_length_angstrom": 1.739, "formation_energy_ev_per_atom": -1.723, "bulk_modulus_gpa": 115.622, "shear_modulus_gpa": 65.151, "failures": [], "structure_from_the_learned_potential": {"cubic_cell_side_angstrom": 10.631, "positions_angstrom": {"Al": [[10.301, 8.544, 4.128], [3.018, 5.956, 5.109], [1.885, 8.842, 5.947], [7.601, 0.525, 6.765], [0.048, 4.601, 8.638], [9.891, 9.83, 7.564], [10.347, 2.951, 3.748], [2.157, 2.146, 1.827], [10.218, 2.147, 0.577]], "N": [[8.205, 5.304, 0.015], [3.995, 10.494, 9.447], [1.957, 5.459, 0.941], [4.316, 4.787, 5.797], [0.095, 4.552, 4.613], [0.563, 3.091, 2.078], [2.463, 0.779, 3.102], [4.505, 2.629, 8.062], [10.069, 5.676, 2.004], [0.145, 9.53, 5.727], [8.58, 2.237, 10.279], [6.612, 7.683, 3.658], [1.369, 5.927, 8.794], [5.575, 8.899, 8.261], [8.136, 9.913, 8.158], [1.395, 6.776, 5.984], [6.563, 3.472, 1.298], [8.663, 3.812, 3.39], [2.981, 7.628, 10.281], [7.708, 1.297, 2.431], [3.989, 1.941, 5.413], [7.049, 1.562, 8.112], [3.56, 3.492, 1.846], [7.876, 7.86, 6.437], [2.092, 1.28, 8.264], [8.974, 9.375, 3.202], [5.899, 3.1, 3.741], [9.733, 5.545, 7.195], [6.745, 4.163, 9.034], [6.286, 3.159, 6.215], [9.342, 6.759, 4.51], [7.742, 7.099, 8.775], [10.008, 1.176, 3.896], [2.276, 8.559, 7.73], [6.678, 0.169, 10.446], [4.398, 6.517, 1.963], [1.237, 1.548, 5.675]], "O": [[0.046, 3.033, 7.868], [9.326, 0.799, 6.478], [8.193, 7.629, 1.325], [6.541, 0.585, 5.344], [2.573, 5.302, 3.585], [1.353, 1.638, 0.148], [10.286, 7.989, 7.874], [6.967, 5.566, 5.152], [6.54, 9.662, 2.147], [1.619, 9.758, 10.082], [10.361, 0.325, 8.884], [4.08, 7.288, 4.711], [5.242, 8.65, 0.323], [5.087, 1.27, 1.806], [10.577, 7.084, 10.621], [2.913, 10.021, 5.063], [5.454, 6.22, 10.092], [2.3, 3.624, 6.854], [4.03, 9.025, 2.85], [1.367, 8.711, 3.465], [10.631, 4.043, 10.392], [9.964, 0.527, 1.281]], "Si": [[7.434, 2.962, 2.732], [2.654, 9.702, 3.343], [4.518, 7.211, 0.35], [7.607, 3.646, 10.502], [2.66, 1.083, 4.8], [3.192, 5.216, 2.115], [5.712, 1.927, 5.116], [5.102, 2.907, 2.021], [6.244, 2.985, 7.939], [9.176, 0.376, 2.674], [10.472, 0.567, 5.348], [1.306, 2.383, 7.181], [8.935, 6.971, 7.576], [5.531, 9.695, 9.723], [9.544, 5.251, 3.538], [3.854, 3.32, 6.532], [9.221, 6.493, 0.772], [3.715, 1.257, 8.588], [10.541, 5.787, 5.696], [0.528, 4.582, 1.248], [6.941, 5.821, 9.564], [6.508, 0.487, 1.498], [7.111, 8.515, 7.92], [1.235, 7.19, 7.707], [5.862, 4.43, 5.179], [1.159, 0.564, 9.553], [7.629, 8.564, 2.55], [1.57, 6.597, 10.368], [4.819, 7.62, 3.313], [7.847, 0.863, 9.406], [2.847, 9.049, 9.277], [7.577, 7.071, 4.962]]}}, "structure_relaxed_by_dft": {"cubic_cell_side_angstrom": 10.616, "positions_angstrom": {"Al": [[10.293, 8.524, 4.106], [3.02, 5.951, 5.116], [1.879, 8.813, 5.929], [7.585, 0.534, 6.752], [0.028, 4.587, 8.635], [9.869, 9.809, 7.538], [10.339, 2.941, 3.741], [2.163, 2.133, 1.802], [10.208, 2.154, 0.561]], "N": [[8.202, 5.304, 0.021], [3.993, 10.479, 9.446], [1.949, 5.46, 0.95], [4.31, 4.789, 5.804], [0.093, 4.53, 4.613], [0.569, 3.081, 2.074], [2.469, 0.786, 3.097], [4.502, 2.652, 8.065], [10.05, 5.674, 2.01], [0.137, 9.506, 5.714], [8.573, 2.236, 10.253], [6.607, 7.673, 3.645], [1.347, 5.918, 8.797], [5.555, 8.886, 8.261], [8.115, 9.905, 8.141], [1.391, 6.759, 5.977], [6.556, 3.478, 1.29], [8.649, 3.799, 3.388], [2.985, 7.611, 10.265], [7.7, 1.294, 2.424], [3.983, 1.936, 5.424], [7.04, 1.576, 8.098], [3.55, 3.49, 1.827], [7.848, 7.834, 6.432], [2.101, 1.276, 8.261], [8.967, 9.359, 3.185], [5.88, 3.099, 3.728], [9.705, 5.522, 7.181], [6.758, 4.172, 9.01], [6.29, 3.159, 6.198], [9.331, 6.748, 4.511], [7.733, 7.094, 8.773], [10.013, 1.168, 3.871], [2.275, 8.543, 7.717], [6.679, 0.158, 10.434], [4.389, 6.505, 1.966], [1.233, 1.534, 5.679]], "O": [[0.03, 3.023, 7.866], [9.299, 0.793, 6.444], [8.166, 7.63, 1.306], [6.534, 0.58, 5.329], [2.573, 5.287, 3.593], [1.36, 1.631, 0.144], [10.261, 7.97, 7.85], [6.942, 5.564, 5.114], [6.519, 9.659, 2.161], [1.622, 9.732, 10.075], [10.36, 0.312, 8.845], [4.075, 7.289, 4.708], [5.247, 8.627, 0.339], [5.074, 1.278, 1.777], [10.57, 7.102, 0.012], [2.904, 10.003, 5.055], [5.448, 6.205, 10.081], [2.281, 3.618, 6.855], [4.025, 9.014, 2.835], [1.373, 8.684, 3.456], [10.608, 4.03, 10.385], [9.951, 0.526, 1.254]], "Si": [[7.423, 2.956, 2.723], [2.654, 9.694, 3.333], [4.512, 7.194, 0.356], [7.607, 3.646, 10.481], [2.656, 1.086, 4.799], [3.183, 5.205, 2.117], [5.701, 1.926, 5.109], [5.094, 2.915, 2.01], [6.238, 2.996, 7.923], [9.171, 0.374, 2.654], [10.453, 0.561, 5.329], [1.293, 2.367, 7.184], [8.912, 6.946, 7.565], [5.522, 9.674, 9.727], [9.528, 5.237, 3.538], [3.837, 3.326, 6.538], [9.212, 6.498, 0.778], [3.724, 1.27, 8.601], [10.527, 5.764, 5.692], [0.526, 4.574, 1.255], [6.936, 5.822, 9.56], [6.498, 0.492, 1.495], [7.091, 8.505, 7.916], [1.236, 7.173, 7.703], [5.844, 4.424, 5.172], [1.162, 0.55, 9.536], [7.615, 8.562, 2.54], [1.567, 6.595, 10.362], [4.816, 7.613, 3.307], [7.832, 0.863, 9.387], [2.856, 9.032, 9.261], [7.567, 7.064, 4.95]]}}, "run_times": ["melt and quench on the learned potential PET-MAD-S 1.6 (with VASP's single points, to correct its pressure), 6 runs (97 to 102 atoms): 6,983 to 9,244 s each on 4 vCPUs (AMD EPYC).", "r²SCAN+rVV10 relaxation in VASP, 6 runs (97 to 102 atoms): 198 to 857 s each on 16 vCPUs (AMD EPYC, Intel Xeon).", "r²SCAN response to a field in VASP, 4 runs (97 to 102 atoms): 378 to 2,384 s each on 16 vCPUs (AMD EPYC, Intel Xeon).", "r²SCAN+rVV10 force constants in VASP, 4 runs (97 to 102 atoms): 412 to 597 s each on 16 vCPUs (AMD EPYC, Intel Xeon).", "r²SCAN+rVV10 elastic constants in VASP, 6 runs (97 to 102 atoms): 501 to 728 s each on 16 vCPUs (AMD EPYC, Intel Xeon).", "HSE06 levels in VASP, 4 runs (97 to 102 atoms): 86 to 146 s each on 16 vCPUs (AMD EPYC).", "r²SCAN optical spectrum in VASP, 4 runs (97 to 102 atoms): 339 to 544 s each on 16 vCPUs (AMD EPYC, Intel Xeon)."]}